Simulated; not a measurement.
{"formula": "La2Ni4CuSb3", "space_group": "P-4m2", "property": "Bader charges", "method": {"name": "r²SCAN, with Bader's analysis of the density", "program": "our DFT code", "known_error": "In our tests on over 100 crystals, our DFT code's and VASP's mean charges of an element differed by 0.01 e in the median, and by about 0.3 e at most, in perchlorates, where our DFT code's match a calculation with all the electrons."}, "notes": ["Sites are numbered by element in the order of the structure's list, and are given only where an element's atoms differ by 0.05 e or more.", "A Bader charge is not an oxidation state: in a salt it's usually smaller, and in an alloy it also counts how the atoms share the space.", "Our own script averages the atoms' charges, and gives any maximum of the density on a bond between two like atoms of a non-metal or metalloid to those atoms.", "Electrons between the atoms, as in an electride, count as an atom's unless the density has a maximum there.", "The values leave out spin–orbit coupling."], "values": {"mean_charges_e": {"La": 1.54, "Ni": -0.4, "Cu": -0.17, "Sb": -0.44}, "charges_of_unlike_sites_e": {"Ni1": -0.33, "Ni2": -0.32, "Ni3": -0.47, "Sb1": -0.35, "Sb2": -0.48}, "mean_basin_volumes_Å3": {"La": 21.6, "Ni": 15.2, "Cu": 15.5, "Sb": 23.9}}, "structure": {"cell": {"a": 4.381, "c": 9.965}, "sites": [["La", "2g", 0, 0.5, 0.2482], ["Ni", "1a", 0, 0, 0], ["Ni", "1b", 0.5, 0.5, 0], ["Ni", "2g", 0, 0.5, 0.6169], ["Cu", "1c", 0.5, 0.5, 0.5], ["Sb", "1d", 0, 0, 0.5], ["Sb", "2g", 0, 0.5, 0.8694]], "relaxed_in": "r²SCAN", "starting_structure": "a calculated one from the Alexandria database"}, "ground_state": {"method": "r²SCAN", "program": "our DFT code", "energy_above_hull_meV_per_atom": 17, "magnetic_order": "none"}, "run_times": {"this_property": ["Our DFT code, r²SCAN single point with Bader charges (10 atoms, 486 k-points): 71 s on 4 vCPUs (AMD EPYC)."]}}